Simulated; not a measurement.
{"fragment": "C2H2", "formula": "C2H2", "face": "CoSi₂(111)", "about": "Part of a network of reactions for the thermal atomic layer deposition of CoSi2 on itself. The slab was cut from the crystal at rev-vdW-DF2's lattice (a = 5.349 Å), and is 10.7 Å thick, with its lowest 50% of atoms held and Si outermost. In rev-vdW-DF2 it had the lowest surface energy of 18 endings of 9 low-index faces that aren't polar, each in its smallest cell, at chemical potentials midway between those of the film's equilibria with its two neighbouring solids. In rev-vdW-DF2's tests of this slab with Cl, CO and an adatom, a finer k-mesh than the energies' moved an energy of adsorption by up to 0.02 eV (1.6%), a wider cell (where the site was the same) by 0.01 eV (1.2%), and more held layers by 0.09 eV (7.5%), where the percentages are of those energies' mean size.", "method": "Plane-wave PAW DFT. rev-vdW-DF2 made the structures and vibrations, from starts that learned potentials proposed, and r²SCAN+rVV10, optB88-vdW and RPBE are single points on those structures. optB88-vdW is close kin to rev-vdW-DF2, so their agreement shows little, and RPBE has no dispersion, so it binds large fragments too weakly. A star marks what is adsorbed. Each fragment is alone in its cell on a clean face, where a film that grows is crowded and rough. Energies are electronic, with no zero-point energy unless they say so. The slab is Co36Si72, with its lowest 54 atoms held, in a cell of 1.12 nm² by 25 Å, with a dipole correction. Its k-mesh is 2×2 shifted for structures and 3×3 shifted for energies, which are extrapolated from a Gaussian smearing of 0.2 eV. Each energy had a search for lower electronic states. rev-vdW-DF2's also tested for a magnet, and the other methods have spin only where it found one. Free molecules and solids were relaxed in rev-vdW-DF2 too, in cells and meshes of their own, and each method has one cutoff for them and the slab. Atoms count as bonded within 1.22 times the sum of their covalent radii plus 0.1 Å, and hollows of different stacking aren't told apart. Wavenumbers are with the slab held still, so by the reduced mass the stretch of a bond to one of its atoms is too low, by up to about half where that atom is much the lighter.", "search": "The learned potential PET-MAD relaxed 40 starts, which were made by docking it at random sites. It then tried 16 changes to the lowest. Another learned potential relaxed 96 more starts. DFT relaxed 2 of the proposed structures.", "known_errors": ["Against 9 binding energies of H, O and small molecules on Ru, Rh and Ir, derived from measurements, the mean absolute error was 0.33 eV (29% of the mean size) in rev-vdW-DF2, 0.49 (43%) in r²SCAN+rVV10, 0.33 (29%) in optB88-vdW and 0.29 (25%) in RPBE. In rev-vdW-DF2, all of them were too strong. RPBE's error is mostly that of NH₃ and two alkanes, which it binds too weakly or not at all. In rev-vdW-DF2, 7 differences between them of over 0.2 eV (0.61 on average) were 25% off, and 100% had the right sign. So rev-vdW-DF2 missed our pass mark (0.2 eV and 25%, with differences under 50% off and 85% right in sign). Trends between faces are barely tested. No measured case had a halogen, a precursor or a large ligand, or was on Mo or a compound.", "A random 75 early fragments were searched again, about three times as hard and from another seed. In rev-vdW-DF2 that found a state over 0.1 eV lower (3% of a mean formation energy) in 6 of them, by at most 0.8 eV. The larger ones among them had had about 50 to 65 starts on PET-MAD, where later ones have 112."], "adsorption_energy_eV": {"reaction": "C2H2(g) → C2H2*", "rev-vdW-DF2": -2.49, "r²SCAN+rVV10": -2.83, "optB88-vdW": -2.39, "RPBE": -1.85, "range": "0.98 eV, 41% of their mean size (0.44 eV without RPBE)", "signs": "agree"}, "formation_energy_eV": {"reaction": "2 CH4(g) → C2H2* + 3 H2(g)", "rev-vdW-DF2": 2.02, "r²SCAN+rVV10": 2.08, "optB88-vdW": 2.04, "RPBE": 2.69, "range": "0.67 eV, 30% of their mean size (0.06 eV without RPBE)", "signs": "agree"}, "desorption": {"about": "Whole, by detailed balance with an ideal gas, assuming that every collision sticks with no barrier, on 15 sites a nm². It may react sooner. The adsorbate's atoms vibrate harmonically on a rigid slab, with imaginary modes and those under 50 cm⁻¹ raised to that, which understates the entropy of what is loosely bound.", "°C": [200, 300, 400], "rev-vdW-DF2_zero_point_change_on_adsorbing_eV": 0.11, "free_energy_of_adsorption_at_10_Pa_eV": {"rev-vdW-DF2": [-1.18, -0.92, -0.65], "r²SCAN+rVV10": [-1.52, -1.25, -0.99], "optB88-vdW": [-1.08, -0.82, -0.56], "RPBE": [-0.54, -0.27, -0.01]}, "log10_rate_constant_per_s": {"rev-vdW-DF2": [-8.4, -3.9, -0.8], "r²SCAN+rVV10": [-12.0, -6.9, -3.3], "optB88-vdW": [-7.3, -3.0, 0.0], "RPBE": [-1.5, 1.8, 4.1], "range": [10.5, 8.7, 7.4], "range_without_RPBE": [4.7, 3.9, 3.3]}}, "in_rev-vdW-DF2": {"bonded": "C to 1 Co and 1 Si (×2)", "bonds_to_the_slab_Å": {"C1–Si(s)": [1.88], "C1–Co(s)": [2.1], "C3–Si(s)": [1.88], "C3–Co(s)": [2.1]}, "own_bonds_Å": {"C1–H2": 1.1, "C1–C3": 1.41, "C3–H4": 1.1}, "bader_charge_e": -1.46, "bader_charges_e": {"C1": -0.77, "H2": 0.04, "C3": -0.77, "H4": 0.04}, "work_function_eV": {"clean": 5.15, "with_it": 4.88}, "d_band_centre_of_the_bonded_atoms_when_clean_eV": -1.26, "largest_move_of_a_slab_atom_Å": 0.16, "wavenumbers_cm-1": "238 371 392 493 610 759 915 1087 1228 1262 2950 2967", "poses_and_their_eV_above_it_on_the_structures_mesh": [["C to 1 Co and 1 Si (×2)", 0.0], ["C to 1 Co and 1 Si (×2)", 0.68]], "structure_Å": "C1 0.00 0.00 1.32; H2 0.37 -0.77 2.02; C3 0.70 1.22 1.32; H4 1.55 1.28 2.02; Co(s) 0.82 0.34 -0.58; Si(s) -1.25 -0.67 0.09; Si(s) 0.66 2.63 0.09"}, "run_times": ["a search for a fragment's poses with the learned potential PET-MAD (112 atoms): 271 s on 16 vCPUs (AMD EPYC).", "relaxations with a learned potential, and not DFT (112 atoms): 12 s on one shared H100.", "rev-vdW-DF2 relaxation of a slab, 3 runs (108 to 112 atoms): 32 to 100 s each on 16 vCPUs (AMD EPYC).", "rev-vdW-DF2 single point on a slab, with a search for lower electronic states, 3 runs (108 to 112 atoms): 21 to 398 s each on 16 vCPUs (AMD EPYC).", "r²SCAN+rVV10 single point on a slab, with a search for lower electronic states, 2 runs (108 to 112 atoms): 135 to 213 s each on 16 vCPUs (AMD EPYC).", "optB88-vdW single point on a slab, with a search for lower electronic states, 2 runs (108 to 112 atoms): 38 to 66 s each on 16 vCPUs (AMD EPYC).", "RPBE single point on a slab, with a search for lower electronic states, 2 runs (108 to 112 atoms): 31 to 55 s each on 16 vCPUs (AMD EPYC).", "rev-vdW-DF2 force constants of an adsorbate by finite differences in the DFT code (112 atoms): 562 s on 16 vCPUs (AMD EPYC)."]}